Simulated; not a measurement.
{"series": "XPS lines: the dangling bonds of one stack, in a stack of GeO₂ on Ge(001) (model 2)", "what_changes": "its site. The atom with the hole differs too, as each member says", "about": "These values are gathered from the members' own records, and the series may have further members that aren't given here. A pair of members is compared in the methods that have both. The methods disagree on it if two put it in opposite orders, each by more than any stated margin, and it's otherwise too close to tell if one is within that margin. Signs are counted likewise. A percentage is null where the mean size is within the margin. Agreement between methods doesn't show that they're right.", "quantities": [{"quantity": "the change that the defect makes in an atom's Ge 2p binding energy, in eV, with the defect in charge −1", "methods_and_checks": ["XPS binding energies by ΔSCF in VASP 6.6.1, with plane waves to 420 eV and PAW potentials, in the screened hybrid HSE06, the meta-GGA r²SCAN and the GGA PBEsol, each self-consistent. A binding energy is the total energy with one core electron taken from one atom, less the ground state's, with the atoms held. The valence electrons relax about the hole. The hole is spherical and has no spin, and the other core electrons are frozen, so there are no multiplets, spin–orbit splittings, satellites or widths. The structures were relaxed beforehand in our DFT code's HSE06. The runs have the one k-point (¼, ¼, ¼). The electron leaves the cell, and the hole's periodic images are removed by this study's own solution of Komsa and Pasquarello's model, with the layers' calculated optical permittivities. That leaves a lone hole at its nearest interface, with the thick layer on each side going on for ever, and with any layer of under 8.5 Å between them as it is. No layer has free carriers. The defect has the lowest form that a search found near its site, from starts that were built by rule or proposed by learned potentials. It's named as it was built, and its bonds show what it became. Only a few of the added and near atoms have a hole. Most near ones were picked for a bond to an added atom or for the largest change of their potential in our DFT code, so they aren't typical. Each charge has the spin that a search for lower electronic states found in our DFT code, and keeps it with the hole. Of the charges that stayed at the defect, those given are up to three that HSE06 has lowest as the Fermi level crosses the gap of Ge, with the one at its top, and the neutral one of a bare O vacancy. None under −4 was tried, and those over +4 only for some impurities and added protons. The defect's own images are removed by that model too, with static permittivities, and its cell is lined up with the clean stack at the far atoms. Each binding energy is calculated as a difference from the same line in a gas. A shift uses no measured value. The valence edge of Ge is its bulk's, at the layer's middle in the clean stack, in each functional's own bands, and a crystal's includes spin–orbit coupling. Its distance from this cell's last filled level is our DFT code's, with r²SCAN's for PBEsol. A measurement from the Fermi level is higher by that level's height over the edge. Against measurements, this study's HSE06 values (r²SCAN's at metals) were off on average by 0.32 eV (28.4%) in 55 shifts of atoms at interfaces or defects (with the right sign in 50 of the 51 of 0.3 eV or more), 0.33 eV (12.1%) in 16 shifts between layers (with the right sign in 16 of the 16 of 0.3 eV or more) and 0.42 eV (42% of a typical shift of 1 eV) in 38 lines counted from another element's or from a metal's Fermi level. Our marks are 25% with nine right signs in ten for each of the first two groups, and 0.5 eV for the third. By those, the first misses. Without GeO₂'s values, whose miss led us to change Ge's PAW file, the first group was 0.29 eV (26.6%) off, and the first misses. 49 more measured values have no calculated one. A measured peak's assignment to a bonding is itself often inferred, and some were measured on another shell, as Ga's and Ge's 3d. Of the shifts in the first two groups, Ge's 5 were 0.70 eV (39%) off, too small. As a test of the frozen core, HSE06's shifts between gas molecules were set against all-electron ΔSCF in PySCF: Ge 2p was, on average over 4 shifts, 0.04 eV (1%) too large. Each value is one atom's, in one small model, and atoms of one bonding differ by a few tenths of an eV in a glass. The core is frozen but for the hole."], "members": [{"member": "a dangling bond on Ge, backed by three Ge (built at H103), 0.3 Å into the amorphous GeO₂ from interface 2: Ge5, 0.0 Å from the defect's centre, with bonds to three Ge", "HSE06": -1.02, "r²SCAN": -1.0, "PBEsol": -0.82}, {"member": "a dangling bond on Ge, backed by three Ge (built at H98), 2.0 Å into the Ge from interface 1: Ge90, 0.0 Å from the defect's centre, with bonds to three Ge", "HSE06": -1.03, "r²SCAN": -1.01, "PBEsol": -0.85}, {"member": "a dangling bond on Ge, backed by two O and one Ge (built at H100), 1.5 Å into the amorphous GeO₂ from interface 1: Ge96, 2.6 Å from the defect's centre, with bonds to three Ge and one O", "HSE06": -0.95, "r²SCAN": -0.89, "PBEsol": -0.78}, {"member": "a dangling bond on Ge, backed by two O and one Ge (built at H100), 1.5 Å into the amorphous GeO₂ from interface 1: Ge99, 0.0 Å from the defect's centre, with bonds to two O and one Ge", "HSE06": -1.47, "r²SCAN": -1.42, "PBEsol": -1.24}, {"member": "a dangling bond on O, backed by one Ge (built at H105), 4.4 Å into the amorphous GeO₂ from interface 2: Ge129, 1.9 Å from the defect's centre, with bonds to five O", "HSE06": -1.21, "r²SCAN": -1.17, "PBEsol": -1.13}], "agreement": {"margin": 0.1, "all methods": {"on_each_member's_sign": {"agree": 5, "disagree": 0}, "on_each_pair's_order": {"agree": 7, "disagree": 0, "too_close_to_tell": 3}}, "r²SCAN against HSE06": {"on_each_member's_sign": {"agree": 5, "disagree": 0}, "on_each_pair's_order": {"agree": 7, "disagree": 0, "too_close_to_tell": 3}, "mean_difference": 0.038, "mean_absolute_difference_as_percent_of_the_mean_size": 3.3, "mean_absolute_difference_in_changes_between_members_as_percent_of_their_mean_size": 8.9}, "PBEsol against HSE06": {"on_each_member's_sign": {"agree": 5, "disagree": 0}, "on_each_pair's_order": {"agree": 7, "disagree": 0, "too_close_to_tell": 3}, "mean_difference": 0.172, "mean_absolute_difference_as_percent_of_the_mean_size": 15.1, "mean_absolute_difference_in_changes_between_members_as_percent_of_their_mean_size": 26.8}}}, {"quantity": "the change that the defect makes in an atom's O 1s binding energy, in eV, with the defect in charge −1", "methods_and_checks": ["XPS binding energies by ΔSCF in VASP 6.6.1, with plane waves to 420 eV and PAW potentials, in the screened hybrid HSE06, the meta-GGA r²SCAN and the GGA PBEsol, each self-consistent. A binding energy is the total energy with one core electron taken from one atom, less the ground state's, with the atoms held. The valence electrons relax about the hole. The hole is spherical and has no spin, and the other core electrons are frozen, so there are no multiplets, spin–orbit splittings, satellites or widths. The structures were relaxed beforehand in our DFT code's HSE06. The runs have the one k-point (¼, ¼, ¼). The electron leaves the cell, and the hole's periodic images are removed by this study's own solution of Komsa and Pasquarello's model, with the layers' calculated optical permittivities. That leaves a lone hole at its nearest interface, with the thick layer on each side going on for ever, and with any layer of under 8.5 Å between them as it is. No layer has free carriers. The defect has the lowest form that a search found near its site, from starts that were built by rule or proposed by learned potentials. It's named as it was built, and its bonds show what it became. Only a few of the added and near atoms have a hole. Most near ones were picked for a bond to an added atom or for the largest change of their potential in our DFT code, so they aren't typical. Each charge has the spin that a search for lower electronic states found in our DFT code, and keeps it with the hole. Of the charges that stayed at the defect, those given are up to three that HSE06 has lowest as the Fermi level crosses the gap of Ge, with the one at its top, and the neutral one of a bare O vacancy. None under −4 was tried, and those over +4 only for some impurities and added protons. The defect's own images are removed by that model too, with static permittivities, and its cell is lined up with the clean stack at the far atoms. Each binding energy is calculated as a difference from the same line in a gas, and put on an absolute scale by the measured O 1s at 539.9 eV in H₂O (as given in Huang, J. Chem. Theory Comput., 20, 7990, 2024). A shift uses no measured value. The valence edge of Ge is its bulk's, at the layer's middle in the clean stack, in each functional's own bands, and a crystal's includes spin–orbit coupling. Its distance from this cell's last filled level is our DFT code's, with r²SCAN's for PBEsol. A measurement from the Fermi level is higher by that level's height over the edge. Against measurements, this study's HSE06 values (r²SCAN's at metals) were off on average by 0.32 eV (28.4%) in 55 shifts of atoms at interfaces or defects (with the right sign in 50 of the 51 of 0.3 eV or more), 0.33 eV (12.1%) in 16 shifts between layers (with the right sign in 16 of the 16 of 0.3 eV or more) and 0.42 eV (42% of a typical shift of 1 eV) in 38 lines counted from another element's or from a metal's Fermi level. Our marks are 25% with nine right signs in ten for each of the first two groups, and 0.5 eV for the third. By those, the first misses. Without GeO₂'s values, whose miss led us to change Ge's PAW file, the first group was 0.29 eV (26.6%) off, and the first misses. 49 more measured values have no calculated one. A measured peak's assignment to a bonding is itself often inferred, and some were measured on another shell, as Ga's and Ge's 3d. Of the shifts in the first two groups, O's 12 were 0.50 eV (32.1%) off. As a test of the frozen core, HSE06's shifts between gas molecules were set against all-electron ΔSCF in PySCF: O 1s was, on average over 15 shifts, 0.02 eV (1%) off. Each value is one atom's, in one small model, and atoms of one bonding differ by a few tenths of an eV in a glass. The core is frozen but for the hole."], "members": [{"member": "a dangling bond on Ge, backed by three Ge (built at H103), 0.3 Å into the amorphous GeO₂ from interface 2: O174, 3.7 Å from the defect's centre, with bonds to two Ge", "HSE06": -0.61, "r²SCAN": -0.56, "PBEsol": -0.5}, {"member": "a dangling bond on Ge, backed by three Ge (built at H98), 2.0 Å into the Ge from interface 1: O157, 3.5 Å from the defect's centre, with bonds to two Ge", "HSE06": -0.43, "r²SCAN": -0.39, "PBEsol": -0.34}, {"member": "a dangling bond on Ge, backed by two O and one Ge (built at H100), 1.5 Å into the amorphous GeO₂ from interface 1: O138, 3.6 Å from the defect's centre, with bonds to two Ge", "HSE06": -0.36, "r²SCAN": -0.33, "PBEsol": -0.27}, {"member": "a dangling bond on O, backed by one Ge (built at H105), 4.4 Å into the amorphous GeO₂ from interface 2: O104, 0.0 Å from the defect's centre, with bonds to two Ge", "HSE06": -1.5, "r²SCAN": -1.46, "PBEsol": -1.32}, {"member": "a dangling bond on O, backed by one Ge (built at H105), 4.4 Å into the amorphous GeO₂ from interface 2: O173, 2.5 Å from the defect's centre, with bonds to two Ge", "HSE06": -1.72, "r²SCAN": -1.66, "PBEsol": -1.6}], "agreement": {"margin": 0.1, "all methods": {"on_each_member's_sign": {"agree": 5, "disagree": 0}, "on_each_pair's_order": {"agree": 9, "disagree": 0, "too_close_to_tell": 1}}, "r²SCAN against HSE06": {"on_each_member's_sign": {"agree": 5, "disagree": 0}, "on_each_pair's_order": {"agree": 9, "disagree": 0, "too_close_to_tell": 1}, "mean_difference": 0.044, "mean_absolute_difference_as_percent_of_the_mean_size": 4.8, "mean_absolute_difference_in_changes_between_members_as_percent_of_their_mean_size": 1.8}, "PBEsol against HSE06": {"on_each_member's_sign": {"agree": 5, "disagree": 0}, "on_each_pair's_order": {"agree": 9, "disagree": 0, "too_close_to_tell": 1}, "mean_difference": 0.118, "mean_absolute_difference_as_percent_of_the_mean_size": 12.8, "mean_absolute_difference_in_changes_between_members_as_percent_of_their_mean_size": 5.5}}}]}